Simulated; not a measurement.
{"formula": "PtCrTaO6", "space_group": "P4_2nm", "property": "effective masses", "method": {"name": "r²SCAN+U without spin–orbit coupling or phonons, as the bare bands' conductivity masses, averaged over each edge's carriers at 300 K", "program": "The DFT code and BoltzTraP2 26.3.1"}, "notes": ["A carrier's mass is the harmonic mean over directions.", "The distance to the next band is the least at one k-point, among the states within 0.1 eV of the edge.", "The masses are averaged over magnetic domains.", "The moments are held in their order, which a real crystal may have lost at 300 K. Another order, even of nearly the same energy, can halve or double a heavy mass.", "These masses can depend strongly on the U, and with the same U two codes differed by a quarter in one of our tests. Real carriers in such a crystal may hop as small polarons, which are left out.", "The remaining notes are on the crystal's structure and ground state.", "In our tests on oxides, the gap in r²SCAN with a U missed measured ones by 0.5 eV on average, and was about as often too wide as too narrow.", "r²SCAN+U can choose the wrong magnetic order, or give one to a crystal that really has none."], "caution": "Some of these results are doubtful; see the notes after them.", "values": {"electron_mass_mₑ": 0.95, "electron_masses_by_direction_mₑ": {"in the ab plane": 0.88, "along c": 1.1}, "electron_density_of_states_mass_mₑ": 0.9, "effective_density_of_conduction_states_at_300_K_per_cm3": 2.2e+19, "distance_to_the_next_conduction_band_of_its_spin_eV": 0.32, "hole_mass_mₑ": 5.8, "hole_masses_by_direction_mₑ": {"in the ab plane": 5.8, "along c": 6.0}, "hole_density_of_states_mass_mₑ": 8.2, "effective_density_of_valence_states_at_300_K_per_cm3": 5.9e+20, "distance_to_the_next_valence_band_of_its_spin_eV": 0.0}, "structure": {"cell": {"a": 4.622, "c": 9.184}, "sites": [["Pt", "2a", 0, 0, 0], ["Cr", "2a", 0, 0, 0.3341], ["Ta", "2a", 0, 0, 0.6657], ["O", "4c", 0.1934, 0.1934, 0.1695], ["O", "4c", 0.1952, 0.1952, 0.5031], ["O", "4c", 0.1972, 0.1972, 0.8291]], "relaxed_in": "r²SCAN+U (U = 1 eV on Cr)", "starting_structure": "a calculated one from the Alexandria database"}, "ground_state": {"method": "r²SCAN+U", "program": "dft", "energy_above_hull_meV_per_atom": 13, "magnetic_order": "antiferromagnetic"}, "notes_on_the_results": {"notes": ["The gap of these bands, 1.29 eV, is well under HSE06's, 2.56, but HSE06 can overstate the gaps of such compounds, so either may be the nearer.", "The magnetic cell is twice as large as the crystal's primitive cell. That folds the bands, so the next band can be the same one, brought from another wavevector."], "on_the_method": {"known_error": "We have no test on magnets or on bands as narrow as its holes', whose masses depend strongly on the functional and the U, and whose real carriers often hop as small polarons."}}, "run_times": {"this_property": ["r²SCAN+U single point with band energies, 6 runs (36 atoms, 96 k-points, spin-polarised): from 80 s (bands at 1 k-point) to 13 min (bands at 320 k-points) on 16 vCPUs, summing to 42 min.", "BoltzTraP2, band interpolation and Boltzmann transport (36 atoms, 12 bands, 561 irreducible k-points): 13 s on 4 vCPUs (AMD EPYC).", "Together these used 11 vCPU-hours."]}}